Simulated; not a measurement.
{"formula": "CeAcVN4", "space_group": "Cmcm", "property": "plasma frequency and Fermi velocity", "method": {"name": "r²SCAN", "program": "The DFT code and BoltzTraP2 26.3.1", "known_error": "In our tests on 28 metals, its plasma frequencies missed the measured ones by 13% in the median and were mostly too high, most of all in the magnets Fe and FeSn, at 1.7 and 2.6 times the measured."}, "notes": ["Where Ce's 4f states lie at the Fermi level, their correlation can make the real velocity and plasma frequency far lower.", "The remaining notes are on the crystal's structure and ground state.", "r²SCAN leaves the 4f electron of trivalent Ce at the Fermi level, which can make an insulator a metal. A partly filled 4f shell has several states in r²SCAN, and a calculation can end in one that is up to 0.1 eV per atom above the lowest."], "caution": "Some of these results are doubtful; see the notes after them.", "values": {"plasma_frequency_eV": null, "rms_fermi_velocity_1e5_m_per_s": null, "resistivity_times_mean_free_path_1e-16_ohm_m2": null}, "structure": {"cell": {"a": 5.416, "b": 13.111, "c": 5.501}, "sites": [["Ce", "4c", 0, 0.1063, 0.25], ["Ac", "4c", 0, 0.3913, 0.25], ["V", "4c", 0, 0.7295, 0.25], ["N", "4c", 0, 0.5948, 0.25], ["N", "4c", 0, 0.9457, 0.25], ["N", "8d", 0.25, 0.25, 0]], "relaxed_in": "r²SCAN", "starting_structure": "a calculated one from the Alexandria database"}, "ground_state": {"method": "r²SCAN", "program": "dft", "energy_above_hull_meV_per_atom": 41, "magnetic_order": "none"}, "notes_on_the_results": {"notes": ["The sums over the Fermi surface are at 300 K, without spin–orbit coupling. The plasma frequency is Drude's, unscreened. All electrons are taken to have one mean free path λ, which isn't calculated. Correlations that make electrons heavier are left out. The figures below failed a check, so they are only a guide, and aren't given as values.", "The plasma frequency is 1.21 eV along a, 0.91 along c and 0.10 along b, with a root mean square of 0.88. The root-mean-square velocity is 2.37 × 10⁵ m/s. On their own k-mesh, these sums have 0.073 states per eV and atom at the Fermi level.", "The resistivity times λ is 100 × 10⁻¹⁶ Ω m² along a, 166 along c and 6100 along b, with a harmonic mean of 185. A product of over 999 isn't given as a value, since it is only rough, and the k-mesh's noise can make it far too low.", "These figures aren't quite converged: between the two densest k-meshes that were used, the lowest, the middle and the highest plasma frequency differ by 0.00, 0.04 and 0.07 eV, and their root mean square by 5%.", "A plasma frequency under 0.2 eV may be mostly the k-mesh's noise.", "These figures fail our check of the slopes at some points, where the interpolated ones are about 12% too shallow.", "The remaining notes are on the crystal's structure and ground state.", "The ground state's bands, in r²SCAN, touch or overlap only slightly, and that functional can close a real gap."]}, "run_times": {"this_property": ["r²SCAN single point with band energies, 18 runs (14 atoms, 216 k-points): from 18 s (bands at 80 k-points) to 2.4 min (bands at 1,545 k-points) on 16 vCPUs, summing to 22 min.", "BoltzTraP2, band interpolation and Boltzmann transport, 4 runs (14 atoms, 5 bands): from 3 s (80 irreducible k-points) to 13 s (1,283 irreducible k-points) on 4 vCPUs (AMD EPYC), summing to 24 s.", "BoltzTraP2, band interpolation and Boltzmann transport, 2 runs (14 atoms, 5 bands): 41 s (3,359 irreducible k-points) and 4.0 min (9,270 irreducible k-points) on 32 vCPUs.", "Together these used 8.4 vCPU-hours."]}}